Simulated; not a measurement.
{"formula": "Rb3FeS3", "space_group": "Cmce", "property": "band gap and magnetic moments under pressure", "method": {"name": "r²SCAN+rVV10, from cells of slightly less and more volume with the shape and atoms relaxed, at 0 K", "program": "dft", "known_error": "In our tests of r²SCAN on nine mostly stiff crystals without moments, the gap's dE/d ln V was on average 1.0 eV from the measured one and its dE/dP 7 meV per GPa, though a soft crystal's error per GPa can be many times that, and those tests say nothing of a magnet's slopes."}, "notes": ["The remaining notes are on the crystal's structure and ground state.", "Without a U, the gap in r²SCAN+rVV10 of a compound with moments on an open d shell can be several times too narrow.", "r²SCAN+rVV10 can choose the wrong magnetic order, or give one to a crystal that really has none."], "caution": "Some of these results are doubtful; see the notes after them.", "structure": {"cell": {"a": 18.753, "b": 6.902, "c": 12.905}, "sites": [["Rb", "8f", 0, 0.1318, 0.1835], ["Rb", "16g", 0.1774, 0.1479, 0.8745], ["Fe", "8d", 0.4215, 0, 0], ["S", "8f", 0, 0.2199, 0.4326], ["S", "16g", 0.1465, 0.142, 0.6217]], "relaxed_in": "r²SCAN+rVV10", "starting_structure": "a calculated one from the Materials Project"}, "values": {"gap_slope_with_pressure_meV_per_GPa": -7.7, "gap_slope_with_log_volume_eV": 0.16, "least_direct_gap_slope_with_log_volume_eV": 0.16, "log_moment_slope_with_log_volume": 0.13, "hydrostatic_bulk_modulus_GPa": 20.9}, "ground_state": {"method": "r²SCAN+rVV10", "program": "dft", "energy_above_hull_meV_per_atom": 0, "band_gap_eV": 1.61, "magnetic_order": "antiferromagnetic"}, "notes_on_the_results": {"notes": ["With 2% less and more volume (steps of 0.02 in ln V), and the shape and atoms relaxed, in the same magnetic order, the pressure changes by +0.43 and −0.40 GPa, which is a bulk modulus of 20.9 GPa. Each 1% of volume changes a by 0.36%, b by 0.38% and c by 0.25%.", "The r²SCAN+rVV10 gap changes by −4 meV when squeezed and by +2 meV when stretched, so dE/d ln V is 0.16 eV and dE/dP is −7.7 meV per GPa.", "The gap stays direct, so the least direct gap has nearly the same slope.", "The integral of the spin density's size, which is 0.65 μB per atom, changes by −0.28% when squeezed and by +0.26% when stretched, so d ln m/d ln V is 0.13.", "Its elastic constants didn't settle whether the structure is mechanically stable, and these results are for it with its symmetry kept.", "A slope of under 1 eV in the volume is within the method's error, so even its sign is unsure."]}, "run_times": {"this_property": ["r²SCAN+rVV10 relaxation in a fixed cell, 6 runs (56 atoms, 30 k-points, spin-polarised): from 2.3 min (3 steps) to 9.0 min (4 steps) on 16 vCPUs (Intel Xeon), summing to 24 min.", "r²SCAN+rVV10 single point with band energies, 3 runs (56 atoms, 30 k-points, spin-polarised): from 1.8 min (bands at 21 k-points) to 2.4 min (bands at 16 k-points) on 16 vCPUs (Intel Xeon), summing to 6.1 min.", "Together these used 8.1 vCPU-hours."]}}